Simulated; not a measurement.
{"formula": "Ba2CuWO6", "space_group": "I4/mmm", "property": "magnetic ground state among collinear orders", "method": {"name": "r²SCAN", "program": "dft", "known_error": "On insulators without a U in our tests, it told rightly whether a magnet has a net moment or is an antiferromagnet in 124 of 135, missed measured ordered moments by 0.4 μB on average, and gave an order to 9 of 22 that really have none. Its competing phases and elements may have used one too. Put on one zero, their energies agreed within 0.13 meV per atom in nine of ten, but about one magnetic run in fifty ended in another state."}, "notes": ["The moments are spins alone, and a site's is that within a sphere whose radius is about 0.4 of its atom's shortest bond.", "A label such as O2 counts that element's sites, in the structure's order.", "The values with spin–orbit coupling rest on a further run, with no atom moved and the spins started along c. All the others leave it out.", "A measured crystal that otherwise matches it is reported with a distortion to a lower symmetry, which the calculated one lacks."], "caution": "Some of these results are doubtful; see the notes after them.", "structure": {"cell": {"a": 5.543, "c": 8.779}, "sites": [["Ba", "4d", 0, 0.5, 0.25], ["Cu", "2a", 0, 0, 0], ["W", "2b", 0, 0, 0.5], ["O", "4e", 0, 0, 0.2821], ["O", "8h", 0.2536, 0.2536, 0]], "relaxed_in": "r²SCAN", "starting_structure": "a calculated one from the Materials Project"}, "values": {"magnetic_order": "antiferromagnetic", "kind_of_order_is_decided_in_this_method": true, "net_moment_μB_per_formula_unit": 0.0, "site_moments_μB": {"Cu": [0.68, -0.68], "O2": [0.05, -0.05]}, "with_spin_orbit": {"sizes_of_spin_moments_μB": {"Cu": 0.68}}, "without_it_on_the_same_k_points": {"sizes_of_spin_moments_μB": {"Cu": 0.68}}, "list_of_orders": [{"order": "the ground state's order (spins opposed in half of the Cu–Cu pairs at 5.54 Å and half at 5.88 Å)", "energy_meV_per_magnetic_atom": -33}, {"order": "spins opposed in all of the Cu–Cu pairs at 5.54 Å and half at 5.88 Å", "energy_meV_per_magnetic_atom": -0.4}, {"order": "parallel spins", "energy_meV_per_magnetic_atom": 0}, {"order": "spins opposed in none of the Cu–Cu pairs at 5.54 Å and all at 5.88 Å", "energy_meV_per_magnetic_atom": 0.1}]}, "measured": ["The measured magnetic order is antiferromagnetic, in a columnar pattern, k = (0, 1/2, 1/2), at low temperature, for the crystal whose published structure has space group I4/m (quoted by Mustonen et al., arXiv:1812.05619, 2018).", "A real order can be non-collinear, or repeat over a longer distance than any of the few arrangements that are calculated."], "ground_state": {"method": "r²SCAN", "program": "dft", "energy_above_hull_meV_per_atom": 12}, "notes_on_the_results": {"notes": ["By their coarse meshes of k-points, the list's energies can be several meV off.", "Spins are opposed in half of the Cu–Cu pairs at 5.54 Å and in half at 5.88 Å. The spins form alternating (101) layers, 4.7 Å apart.", "This is the lowest state found from five collinear starts. The list's distances and energies, per Cu, are from rougher runs with fewer k-points, on the structure relaxed from parallel spins. With the full k-points, and relaxed only where that promised a gain, this state lies 33 meV per Cu below parallel spins. Relaxing this order promised next to no gain, so its structure is the one to which the parallel start relaxed. The list leaves out the state without moments, which lies at +318.", "Without a U, the gap in r²SCAN of a compound with moments on an open d shell can be several times too narrow."]}}